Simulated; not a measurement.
{"formula": "LaMnIn4", "space_group": "Pmma", "property": "electric field gradients and quadrupole couplings", "method": {"name": "r²SCAN", "program": "dft", "known_error": "In our tests on 74 crystals, none a known magnet or with a U, 83 quadrupole couplings lay typically 10% from the measured ones, but small ones can be far off, and in four salts with nearly degenerate d orbitals Fe's Mössbauer splittings were mostly 1.6 to 3 times too large."}, "notes": ["The gradients are for atoms at rest. Vzz is the tensor's principal value of largest size. A coupling is the size of eQVzz/h, for the isotope's tabulated quadrupole moment Q (Stone, IAEA, INDC(NDS)-0833, 2021). A site's number counts its element's sites in the structure's order.", "Spin–orbit coupling is left out, which can move the gradients at and beside In. In our tests it moved some heavy elements' by next to nothing, and Bi's in Bi₂Se₃ by over half.", "The gradients are those of the magnetic state, whose order, uneven filling of the orbitals or slight distortion can give a site a gradient or an asymmetry that the structure's symmetry forbids. Where it makes a site's atoms differ, the largest is given. An NQR line leaves out the hyperfine field of that order, which would split it.", "The remaining notes are on the crystal's structure and ground state.", "r²SCAN can give a metal moments that are too large, or that the real one lacks, and can choose the wrong order."], "caution": "Some of these results are doubtful; see the notes after them.", "values": {"sites": {"La": {"Vzz_1e21_V_per_m2": 3.12, "asymmetry": 0.48, "isotope": "139La", "quadrupole_coupling_size_MHz": 15.6, "highest_NQR_line_MHz": 3.25}, "Mn": {"Vzz_1e21_V_per_m2": 1.67, "asymmetry": 0.69, "isotope": "55Mn", "quadrupole_coupling_size_MHz": 13.3, "highest_NQR_line_MHz": 3.71}, "In1": {"Vzz_1e21_V_per_m2": -14.3, "asymmetry": 0.56, "Vzz_axis": "at 15° to its shortest bond (to Mn)", "isotope": "115In", "quadrupole_coupling_size_MHz": 268, "highest_NQR_line_MHz": 43.5}, "In2": {"Vzz_1e21_V_per_m2": 8.94, "asymmetry": 0.2, "Vzz_axis": "along a", "isotope": "115In", "quadrupole_coupling_size_MHz": 167, "highest_NQR_line_MHz": 27.7}, "In3": {"Vzz_1e21_V_per_m2": -9.82, "asymmetry": 0.79, "Vzz_axis": "along b", "isotope": "115In", "quadrupole_coupling_size_MHz": 183, "highest_NQR_line_MHz": 29.0}}}, "structure": {"cell": {"a": 8.526, "b": 4.508, "c": 7.653}, "sites": [["La", "2e", 0.25, 0, 0.3743], ["Mn", "2e", 0.25, 0, 0.7907], ["In", "2a", 0, 0, 0], ["In", "2f", 0.25, 0.5, 0.0527], ["In", "4j", 0.0668, 0.5, 0.6793]], "relaxed_in": "r²SCAN", "starting_structure": "a guess, made by putting other elements into a structure that a learned potential had relaxed, and scaling its cell"}, "ground_state": {"method": "r²SCAN", "program": "dft", "energy_above_hull_meV_per_atom": 75, "magnetic_order": "antiferromagnetic"}, "notes_on_the_results": {"notes": ["By Löwdin's projections, In1's p orbital along the axis of Vzz holds 0.82 electrons, and the two across it 0.64 each on average; In2's p orbital along the axis of Vzz holds 0.59 electrons, and the two across it 0.73 each on average; In3's p orbital along the axis of Vzz holds 0.86 electrons, and the two across it 0.68 each on average. These counts move charge from anions to cations, so they compare only between sites with like neighbours, and to about 0.03 electron. In our tests an imbalance of under 0.2 electron followed the gradient poorly.", "At La and Mn, a coarser mesh of k-points may change the gradient by up to a quarter, or by 0.04 × 10²¹ V/m² where it is small.", "The remaining notes are on the crystal's structure and ground state.", "Another structure of this formula, one built by analogy with a form of LaNiIn₄, in space group Cmcm, lies 40 meV per atom below the crystal."]}, "run_times": {"this_property": ["r²SCAN single point with electric field gradients, 2 runs (12 atoms, spin-polarised): 66 s (320 k-points) and 2.0 min (600 k-points) on 16 vCPUs (AMD EPYC).", "r²SCAN single point (12 atoms, 320 k-points, spin-polarised): 89 s on 16 vCPUs (AMD EPYC).", "Together these used 74 vCPU-minutes."]}}